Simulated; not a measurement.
{"reaction": "ZrCl3(NHMe) → ZrCl3 + NHMe", "what": "Loss of NHMe from trichloro(methylamido)zirconium as a radical, in the gas", "ligands": {"NHMe": "methylamido"}, "about": "Each species is calculated as one uncharged molecule in vacuum, in its lowest form found, whatever its form in a real solid, liquid or vapour. Molecules are chosen to fill series, and some have never been made.", "series": ["Loss of NHMe from MCl3(NHMe) as a radical, in the gas", "Loss of X from ZrCl3X as a radical, in the gas", "Loss of NHMe from Zr(NHMe)Z3 as a radical, in the gas"], "method": {"program": "The DFT code, in Gaussian basis sets, with all electrons and scalar relativity (X2C).", "structures": "Shapes, conformers and spins were searched with the learned potential OrbMol-v2. The lowest few of each spin were then relaxed in PBE0-D3(BJ), which also gave the harmonic vibrations. That used x2c-TZVPPall on C and H, and the energies' basis on other atoms.", "energies": "Single points on those structures, each with a search for lower electronic states, in x2c-TZVPPall (quadruple zeta from K on) with added diffuse functions, and with no counterpoise correction. Open shells are unrestricted, and so is a singlet where that lowers it. Each species has the spin that is lowest in ωB97M-V, which is the main method. ωB97M(2) is a double hybrid. Its second-order term can fail badly for a partly filled d shell, above all in the first row.", "CCSD(T)": "On restricted Hartree–Fock orbitals, in x2c-TZVPPall, plus MP2's change on going to x2c-QZVPPall with added diffuse functions. Hf to Hg instead have cc-pwCVTZ-PP and cc-pwCVQZ-PP, with core potentials. The valence is correlated, with any shells just under it, and the rest is frozen. It isn't extrapolated to a complete basis.", "thermal_terms": "An ideal gas at 1 bar, of rigid rotors with PBE0-D3(BJ)'s unscaled harmonic vibrations. The entropy of modes under about 100 cm⁻¹ is damped by Grimme's formula. Only one conformer counts, so entropies and free energies of floppy molecules are rough. All the methods share these terms, and the spin–orbit shift.", "charges_and_bond_orders": "Intrinsic charges and spin populations come from the DFT code's own form of intrinsic atomic orbitals, and bond orders are Wiberg–Mayer indices in similar orbitals.", "spin_orbit_coupling": "Its shift is that of self-consistent two-component PBE0, in a triple-zeta basis with spin–orbit core potentials on heavy atoms. A light degenerate radical has its first-order lowering instead, and a free F, Cl or Br atom has its hydride's shift plus that lowering (an atom's from the DFT code's built-in PBE atom)."}, "check_against_measurements": "This reaction counts as unchecked, as the check had too few cases like it. On 30 measured transition metals' bond enthalpies (nearly all to F, Cl or methyl, and none of them to Zr or Hf), ωB97M-V is off by a mean of 18 kJ/mol (4.8%), and passes the marks that were set beforehand.", "check_of_the_search": "Of 139 random reactions that were searched again, with 2.5 times the effort and other random starts, 0 of 263 species and 2 of 32 saddles came out over 4 kJ/mol lower. The largest fall in a barrier was 41 kJ/mol (13%). The reaction enthalpies moved by a mean of 0.1 kJ/mol (0.04%). That leaves out 1 whose repeat hadn't ended.", "products_less_reactants": {"enthalpy_at_298_K_kJ_per_mol": {"ωB97M-V": 389.6, "PBE0-D3(BJ)": 383.1, "r²SCAN-D4": 377.5, "ωB97M(2)": 395.9, "CCSD(T)": 395.7}, "agreement": "The 5 values agree on its sign. They span 18 kJ/mol, or 5% of ωB97M-V's.", "its_parts_kJ_per_mol": {"ωB97M-V electronic energy": 401.0, "spin–orbit shift": -0.1, "PBE0-D3(BJ) zero-point energy": -12.6, "heating to 298 K": 1.3}, "PBE0-D3(BJ)_entropy_at_298_K_J_per_mol_K": 164, "ωB97M-V_Gibbs_energy_at_1_bar_kJ_per_mol": {"298 K": 341, "500 K": 306, "700 K": 272}, "D3(BJ)_dispersion's_part_of_PBE0's_value_kJ_per_mol": 11.9}, "the_broken_bond_in_PBE0-D3(BJ)": {"ligand": "NHMe", "distances_Å": {"Zr–N": 1.978}, "bond_order": 1.17, "relaxed_force_constant_N_per_m": 355, "ligand's_intrinsic_charge_e": -0.2, "ligand's_Bader_charge_e": -0.47, "electronic_energy_to_part_the_unrelaxed_fragments_kJ_per_mol": 416, "their_relaxation_afterwards_kJ_per_mol": {"the rest": -18, "the ligand": -5}}, "ceilings_on_the_rate": {"method": "A rough ceiling, as no path was searched: the equilibrium constant, times the rate at which the two products would rejoin if every collision of hard spheres 5 Å across did so, and at most kT/h. A barrier to rejoining, a change of spin or the need to line up makes the real rate lower, perhaps by powers of ten. It's the forward rate alone, in the high-pressure limit, so a small molecule at a reactor's pressure can be far slower, and a surface far faster. The rates aren't checked against measurements, and an error of 10 kJ/mol changes one 8-fold at 300 °C. The methods share their entropies, whose error can be tenfold too, and isn't in the spread.", "200 °C": {"log10_of_the_rate_per_s": {"ωB97M-V": -24.4, "PBE0-D3(BJ)": -23.7, "r²SCAN-D4": -23.1, "ωB97M(2)": -25.1, "CCSD(T)": -25.1}, "spread_across_methods_in_powers_of_ten": 2.0, "in_ωB97M-V": {"set_by": "the products' parting", "ΔH_kJ_per_mol": 388, "log10_of_the_prefactor_of_exp(−ΔH/RT)_per_s": 18.4}}, "300 °C": {"log10_of_the_rate_per_s": {"ωB97M-V": -16.9, "PBE0-D3(BJ)": -16.3, "r²SCAN-D4": -15.8, "ωB97M(2)": -17.5, "CCSD(T)": -17.5}, "spread_across_methods_in_powers_of_ten": 1.7, "in_ωB97M-V": {"set_by": "the products' parting", "ΔH_kJ_per_mol": 387, "log10_of_the_prefactor_of_exp(−ΔH/RT)_per_s": 18.3}}, "400 °C": {"log10_of_the_rate_per_s": {"ωB97M-V": -11.7, "PBE0-D3(BJ)": -11.2, "r²SCAN-D4": -10.7, "ωB97M(2)": -12.2, "CCSD(T)": -12.2}, "spread_across_methods_in_powers_of_ten": 1.4, "in_ωB97M-V": {"set_by": "the products' parting", "ΔH_kJ_per_mol": 385, "log10_of_the_prefactor_of_exp(−ΔH/RT)_per_s": 18.2}}}, "species": [{"species": "ZrCl3(NHMe)", "name": "trichloro(methylamido)zirconium", "formula": "CH4Cl3NZr", "spin": "singlet", "starts_relaxed": {"by the learned potential": 16, "by DFT, until clearly higher": 1}, "in_PBE0-D3(BJ)": {"bonds_to_the_centre": [{"ligand": "Cl", "count": 3, "distances_Å": {"Zr–Cl": 2.338}, "bond_order": 1.02, "relaxed_force_constant_N_per_m": 231, "ligand's_intrinsic_charge_e": -0.36}, {"ligand": "NHMe", "count": 1, "distances_Å": {"Zr–N": 1.978}, "bond_order": 1.17, "relaxed_force_constant_N_per_m": 355, "ligand's_intrinsic_charge_e": -0.2}], "angles_degrees": {"Cl–Zr–Cl": [109, 114], "Cl–Zr–N": [107]}, "centre's_charge_e": {"intrinsic": 1.32, "Bader": 2.38}, "dipole_moment_D": 3.28, "highest_filled_level_eV": -7.83, "orbital_gap_eV": 5.73, "zero_point_energy_kJ_per_mol": 149.7, "entropy_at_298_K_J_per_mol_K": 422, "strongest_harmonic_infrared_bands_[cm⁻¹,km/mol]": [[401, 71], [419, 121], [493, 118], [609, 91], [1105, 86]], "atoms_Å": "Zr 0.000 0.000 0.000; Cl -0.613 2.026 -0.994; Cl 0.769 0.226 2.206; Cl 1.597 -1.206 -1.227; C -1.658 -2.464 0.630; N -1.627 -1.122 0.077; H -0.664 -2.744 0.990; H -1.951 -3.204 -0.120; H -2.341 -2.533 1.481; H -2.528 -0.818 -0.270"}}, {"species": "ZrCl3", "name": "zirconium trichloride", "formula": "Cl3Zr", "spin": "doublet", "⟨S²⟩_in_ωB97M-V": 0.751, "starts_relaxed": {"by the learned potential": 16, "by DFT, until clearly higher": 5}, "in_PBE0-D3(BJ)": {"bonds_to_the_centre": [{"ligand": "Cl", "count": 3, "distances_Å": {"Zr–Cl": 2.327}, "bond_order": 1.03, "relaxed_force_constant_N_per_m": 235, "ligand's_intrinsic_charge_e": -0.36}], "angles_degrees": {"Cl–Zr–Cl": [120]}, "centre's_charge_e": {"intrinsic": 1.07, "Bader": 1.92}, "centre's_intrinsic_spin_population": 1.05, "dipole_moment_D": 0.0, "highest_filled_level_eV": -6.25, "orbital_gap_eV": 3.61, "zero_point_energy_kJ_per_mol": 8.6, "entropy_at_298_K_J_per_mol_K": 342, "strongest_harmonic_infrared_bands_[cm⁻¹,km/mol]": [[423, 245]], "atoms_Å": "Zr 0.000 0.000 0.000; Cl 0.529 -2.262 0.126; Cl -2.108 0.664 -0.728; Cl 1.581 1.598 0.600"}}, {"species": "NHMe", "name": "methylaminyl radical", "formula": "CH4N", "smiles": "C[NH]", "spin": "doublet", "⟨S²⟩_in_ωB97M-V": 0.754}], "run_times": ["search over shapes, conformers and spins, with the learned potential OrbMol-v2, 3 runs (4 to 10 atoms): 11 to 26 s each on 4 vCPUs (AMD EPYC).", "PBE0-D3(BJ) relaxations and vibrations, in the DFT code, 3 runs (4 to 10 atoms): 23 to 377 s each on 4 vCPUs (AMD EPYC).", "single points in four functionals, with PBE0's charges and bond orders, in the DFT code, 3 runs (4 to 10 atoms): 20 to 155 s each on 4 vCPUs (AMD EPYC).", "PBE0 single points without and with spin–orbit coupling, in the DFT code, 3 runs (4 to 10 atoms): 8 to 27 s each on 4 vCPUs (AMD EPYC).", "CCSD(T) in a triple-zeta basis, and MP2 in a quadruple-zeta one, in the DFT code (10 atoms): 95 s on 16 vCPUs (AMD EPYC).", "CCSD(T) in a triple-zeta basis, and MP2 in a quadruple-zeta one, in the DFT code (4 atoms): 82 s on 8 vCPUs (AMD EPYC).", "CCSD(T) in a triple-zeta basis, and MP2 in a quadruple-zeta one, in the DFT code (6 atoms): 11 s on 4 vCPUs (AMD EPYC).", "PBE0-D3(BJ) single points of the two unrelaxed fragments, in the DFT code (4 atoms): 18 s on 4 vCPUs (AMD EPYC)."]}